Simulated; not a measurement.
{"formula": "Mn3PtN", "space_group": "Pm-3m", "property": "magnetic ground state among collinear orders", "method": {"name": "r²SCAN", "program": "dft", "known_error": "On metals of V to Ni other than oxides and halides in our tests, it told rightly whether a magnet has a net moment or is an antiferromagnet in 82 of 96, made strong magnets' net moments 14% too large on average, and gave moments to 13 of 22 that have no magnetic order."}, "notes": ["The moments are spins alone, and a site's is that within a sphere whose radius is about 0.4 of its atom's shortest bond.", "The values with spin–orbit coupling rest on a further run, with no atom moved and the spins started along c. All the others leave it out.", "r²SCAN can give a metal moments that are too large, or that the real one lacks, and can choose the wrong order.", "r²SCAN's large moments on Mn made several metals' volumes over 5% too large in our tests."], "caution": "Some of these results are doubtful; see the notes after them.", "values": {"magnetic_order": "antiferromagnetic", "kind_of_order_is_decided_in_this_method": true, "net_moment_μB_per_formula_unit": 0.0, "site_moments_μB": {"Mn": [3.39, -3.39, 3.15, -3.15], "Pt": [0.1, -0.1], "N": [0.08, -0.08]}, "with_spin_orbit": {"sizes_of_spin_moments_μB": {"Mn": {"from": 3.14, "to": 3.38}}}, "without_it_on_the_same_k_points": {"sizes_of_spin_moments_μB": {"Mn": {"from": 3.15, "to": 3.39}}}, "list_of_orders": [{"order": "spins opposed in 2/3 of the Mn–Mn pairs at 2.81 Å and 1/3 of the bridged Mn–Mn pairs at 3.98 Å", "energy_meV_per_magnetic_atom": -99}, {"order": "the ground state's order (spins opposed in 1/3 of the Mn–Mn pairs at 2.81 Å and 1/3 of the bridged Mn–Mn pairs at 3.98 Å)", "energy_meV_per_magnetic_atom": -95}, {"order": "spins opposed in 2/3 of the Mn–Mn pairs at 2.81 Å and none of the bridged Mn–Mn pairs at 3.98 Å", "energy_meV_per_magnetic_atom": -69}, {"order": "parallel spins", "energy_meV_per_magnetic_atom": 0}, {"order": "spins opposed in half of the Mn–Mn pairs at 2.81 Å and all of the bridged Mn–Mn pairs at 3.98 Å", "energy_meV_per_magnetic_atom": 95}]}, "structure": {"cell": {"a": 3.99}, "sites": [["Mn", "3c", 0, 0.5, 0.5], ["Pt", "1a", 0, 0, 0], ["N", "1b", 0.5, 0.5, 0.5]], "relaxed_in": "r²SCAN", "starting_structure": "a measured one from the Crystallography Open Database"}, "ground_state": {"method": "r²SCAN", "program": "dft", "energy_above_hull_meV_per_atom": 0}, "notes_on_the_results": {"notes": ["By their coarse meshes of k-points, the list's energies can be several meV off.", "Spins are opposed in 1/3 of the Mn–Mn pairs at 2.82 Å and in 1/3 at 3.99 Å. The spins form (100) layers 2.0 Å apart, two up and two down. The pairs that N bridges at over 140° are Mn–N–Mn at 3.99 Å (180°), 1/3 opposed.", "This is the lowest state found from six collinear starts. The list's distances and energies, per Mn, are from rougher runs with fewer k-points, on the structure relaxed from parallel spins. With the two compared states relaxed and with the full k-points, this state lies 109 meV per Mn below parallel spins. The order that is lowest in the list ends 3.9 meV per Mn above this one.", "In its magnetic order, a distortion strains the crystal by up to 2.1% and shifts atoms by up to 0.03 Å, which is averaged out in the structure that is given. Before that averaging, 2/3 of Mn has 2 N at 2.02 Å and 1/3 has 2 N at 1.94 and 1.97 Å."]}}